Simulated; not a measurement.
{"formula": "Y3InO6", "space_group": "Cmc2_1", "property": "spin–orbit splittings at the band edges", "method": {"name": "r²SCAN with spin–orbit coupling", "program": "dft", "known_error": "In our tests on 11 semiconductors with no atom heavier than tellurium, r²SCAN's split-off energies were typically 5% under the measured ones (in Carrier and Wei, arXiv:cond-mat/0403409), while its gaps are usually too narrow, and its spin splittings have had only one test against measurement (Sakano et al., arXiv:1205.3005)."}, "notes": ["The bands, and so the gap, were made self-consistent with spin–orbit coupling, with no atom moved.", "Coordinates of k are in the reciprocal axes of the conventional cell.", "The remaining notes are on the crystal's structure and ground state.", "The gap in r²SCAN is typically 20 to 30% too narrow, by our tests."], "structure": {"cell": {"a": 8.9, "b": 11.124, "c": 5.56}, "sites": [["Y", "4a", 0, 0.1009, 0], ["Y", "8b", 0.1969, 0.3927, 0.0539], ["In", "4a", 0, 0.3209, 0.5692], ["O", "4a", 0, 0.2806, 0.2146], ["O", "4a", 0, 0.4756, 0.7862], ["O", "8b", 0.1608, 0.0187, 0.2756], ["O", "8b", 0.1637, 0.2349, 0.7743]], "relaxed_in": "r²SCAN", "starting_structure": "a calculated one from the Alexandria database"}, "values": {"r²SCAN_gap_without_the_coupling_eV": 3.05, "r²SCAN_gap_with_the_coupling_eV": 3.05, "valence_top_at": "near k = (0.08, 0.67, 0)", "conduction_bottom_at": "Γ", "valence_spin_splitting_meV": 11, "valence_spin_splitting_coefficient_α_eV_Å": "under 0.05", "conduction_spin_splitting_meV": 0, "conduction_spin_splitting_coefficient_α_eV_Å": "under 0.05"}, "measured": ["Measured on Y1.5In0.5O3 (alloy, Ia-3): band gap 4.7 eV (film, UV-vis transmission)."], "ground_state": {"method": "r²SCAN", "program": "dft", "energy_above_hull_meV_per_atom": 57, "magnetic_order": "none"}, "notes_on_the_results": {"notes": ["Without the coupling, neither edge is a threefold level that lies clear of the other bands, so no split-off energy is given.", "Spins at the valence edge: the band's two branches lie 11 meV apart. The edge lies 0.197 Å⁻¹ from the zone-boundary point k = (0, 1, 0), where time reversal makes them meet, and 11 meV higher than the band there. Near that point they have no splitting that is linear in k, or one with a coefficient under 0.05 eV Å. The fit gives about 0.032, which is too small to be resolved here.", "Spins at the conduction edge: the band's two branches lie within 1 meV of each other. Near Γ they have no splitting that is linear in k, or one with a coefficient under 0.05 eV Å.", "The remaining notes are on the crystal's structure and ground state.", "Another structure of this formula, one built by analogy in space group R-3, lies 49 meV per atom below the crystal."]}, "run_times": {"this_property": ["r²SCAN+SOC single point with band energies (20 atoms, 36 k-points, with a search for the band edges over many further k-points): 77 s on 16 vCPUs (AMD EPYC)."]}}